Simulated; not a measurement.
{"fragment": "tmm", "formula": "C4H6", "abbreviations": {"tmm": "trimethylenemethane, C4H6"}, "face": "Ru(0001)", "about": "Part of a network of reactions for the thermal atomic layer deposition of Ru on itself. The slab was cut from the crystal at rev-vdW-DF2's lattice (a = 2.711, c = 4.276 Å), and is 6.4 Å thick, with its lowest 50% of atoms held. In rev-vdW-DF2's tests of this slab with Cl, CO and an adatom, a finer k-mesh than the energies' moved an energy of adsorption by up to 0.01 eV (0.5%), a wider cell (where the site was the same) by 0.01 eV (0.6%), and more held layers by 0.07 eV (3.3%), where the percentages are of those energies' mean size.", "method": "Plane-wave PAW DFT. rev-vdW-DF2 made the structures and vibrations, from starts that learned potentials proposed, and r²SCAN+rVV10, optB88-vdW and RPBE are single points on those structures. optB88-vdW is close kin to rev-vdW-DF2, so their agreement shows little, and RPBE has no dispersion, so it binds large fragments too weakly. A star marks what is adsorbed. Each fragment is alone in its cell on a clean face, where a film that grows is crowded and rough. Energies are electronic, with no zero-point energy unless they say so. The slab is Ru64, with its lowest 32 atoms held, in a cell of 1.02 nm² by 22.5 Å, with a dipole correction. Its k-mesh is 2×2 shifted for structures and 3×3 shifted for energies, which are extrapolated from a Gaussian smearing of 0.2 eV. Each energy had a search for lower electronic states. rev-vdW-DF2's also tested for a magnet, and the other methods have spin only where it found one. Free molecules and solids were relaxed in rev-vdW-DF2 too, in cells and meshes of their own, and each method has one cutoff for them and the slab. Atoms count as bonded within 1.22 times the sum of their covalent radii plus 0.1 Å, and hollows of different stacking aren't told apart. Wavenumbers are with the slab held still, so by the reduced mass the stretch of a bond to one of its atoms is too low, by up to about half where that atom is much the lighter.", "search": "The learned potential PET-MAD relaxed 56 starts, which were made by docking it at random sites. It then tried 32 changes to the lowest. Another learned potential relaxed 96 more starts. DFT relaxed 4 of the proposed structures.", "known_errors": ["Against 9 binding energies of H, O and small molecules on Ru, Rh and Ir, derived from measurements, the mean absolute error was 0.33 eV (29% of the mean size) in rev-vdW-DF2, 0.49 (43%) in r²SCAN+rVV10, 0.33 (29%) in optB88-vdW and 0.29 (25%) in RPBE. In rev-vdW-DF2, all of them were too strong. RPBE's error is mostly that of NH₃ and two alkanes, which it binds too weakly or not at all. In rev-vdW-DF2, 7 differences between them of over 0.2 eV (0.61 on average) were 25% off, and 100% had the right sign. So rev-vdW-DF2 missed our pass mark (0.2 eV and 25%, with differences under 50% off and 85% right in sign). Trends between faces are barely tested. No measured case had a halogen, a precursor or a large ligand, or was on Mo or a compound.", "A random 75 early fragments were searched again, about three times as hard and from another seed. In rev-vdW-DF2 that found a state over 0.1 eV lower (3% of a mean formation energy) in 6 of them, by at most 0.8 eV. The larger ones among them had had about 50 to 65 starts on PET-MAD, where later ones have 112."], "first_starts_that_became_something_else_on_PET-MAD": {"cyclo[C(CH2)CH2CH2]*": 9}, "formation_energy_eV": {"reaction": "4 CH4(g) → tmm* + 5 H2(g)", "rev-vdW-DF2": 2.09, "r²SCAN+rVV10": 2.3, "optB88-vdW": 2.14, "RPBE": 3.77, "range": "1.68 eV, 65% of their mean size (0.21 eV without RPBE)", "signs": "agree"}, "in_rev-vdW-DF2": {"bonded": "C to 1 Ru (×3)", "bonds_to_the_slab_Å": {"C1–Ru(s)": [2.16], "C5–Ru(s)": [2.16], "C8–Ru(s)": [2.16]}, "own_bonds_Å": {"C1–C4": 1.45, "C4–C5": 1.45, "C4–C8": 1.45}, "bader_charge_e": -0.4, "bader_charges_e": {"C1": -0.16, "C4": -0.05, "C5": -0.16, "C8": -0.16}, "work_function_eV": {"clean": 5.3, "with_it": 4.72}, "d_band_centre_of_the_bonded_atoms_when_clean_eV": -1.46, "largest_move_of_a_slab_atom_Å": 0.04, "wavenumbers_cm-1": "106 113 113 338 398 398 429 430 603 646 694 696 839 883 884 965 982 1006 1006 1290 1291 1413 1414 1430 2973 2974 2979 3044 3046 3047", "poses_and_their_eV_above_it_on_the_structures_mesh": [["C to 1 Ru (×3)", 0.0], ["C to 1 Ru (×3)", 0.06]], "structure_Å": "C1 0.00 0.00 2.19; H2 0.91 -0.46 2.58; H3 -0.91 -0.47 2.58; C4 0.00 1.45 2.18; C5 -1.26 2.17 2.19; H6 -1.21 3.20 2.58; H7 -2.12 1.61 2.58; C8 1.25 2.18 2.19; H9 2.11 1.63 2.59; H10 1.19 3.20 2.58; Ru(s) 0.00 -0.14 0.03; Ru(s) -1.38 2.24 0.03; Ru(s) 1.37 2.25 0.03"}, "run_times": ["a search for a fragment's poses with the learned potential PET-MAD (74 atoms): 191 s on 16 vCPUs (AMD EPYC).", "relaxations with a learned potential, and not DFT (74 atoms): 11 s on one shared H100.", "rev-vdW-DF2 relaxation of a slab, 5 runs (64 to 74 atoms): 29 to 90 s each on 16 vCPUs (AMD EPYC).", "rev-vdW-DF2 single point on a slab, with a search for lower electronic states, 3 runs (64 to 74 atoms): 16 to 310 s each on 16 vCPUs (AMD EPYC).", "r²SCAN+rVV10 single point on a slab, with a search for lower electronic states, 2 runs (64 to 74 atoms): 118 to 130 s each on 16 vCPUs (AMD EPYC).", "optB88-vdW single point on a slab, with a search for lower electronic states, 2 runs (64 to 74 atoms): 32 to 35 s each on 16 vCPUs (AMD EPYC).", "RPBE single point on a slab, with a search for lower electronic states, 2 runs (64 to 74 atoms): 24 to 35 s each on 16 vCPUs (AMD EPYC).", "rev-vdW-DF2 force constants of an adsorbate by finite differences in the DFT code, 2 runs (74 atoms): 310 to 435 s each on 16 vCPUs (AMD EPYC)."]}